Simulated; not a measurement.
{"material": "amorphous Hf₀.₆Ta₀.₄O₁.₆N₀.₄ on 4H-SiC", "family": "amorphous insulators on GaN and silicon carbide", "design": {"channel": "4H-SiC", "host": "Hf", "guest": "Ta", "share": 0.4, "nitrogen": 0.2}, "what": "one cell of amorphous Hf₀.₆Ta₀.₄O₁.₆N₀.₄", "formula": "Hf21Ta14N14O56", "method": "Quenched from the melt with the learned potential PET-MAD, which also gave the vibrations, and relaxed with its cell in r²SCAN (our DFT code). The gap with vibrations is from one snapshot, so its difference from the gap at rest is noisy. A gap is at Γ. It passes over one filled level for every 20 anions, and up to as many empty ones that are spread over fewer than ten atoms. The optical permittivity is from r²SCAN in VASP.", "check_against_measurements": {"summary": "Barriers for holes were compared with 18 photoemission values from three groups, mostly of simple oxides on GaN. A change of insulator within one group's values was 0.63 eV off, against 1.03 eV for predicting no change, but among the metal oxides alone it was hardly better than predicting no change. Barriers for electrons failed the same check (1.6 eV off, no better than no change), and oxynitrides, the interface's own dipole and the other properties are unchecked.", "properties": {"barrier for holes": {"bar": "missed, with an error in a change of 0.63 eV, where 0.5 was allowed and predicting no change gives 1.03", "least_change_taken_as_resolved": "0.65 eV"}}, "failed": {"barrier for electrons": "an error in a change of 1.63 eV, against a bar of 0.50 and 1.60 for predicting no change"}}, "known_limit": "Against 12 measured cases on GaN and SiC, ten of this method's conduction edges were within about 0.8 eV, as often high as low. MgO's was about 3 eV too low, and that of an oxide of Al and Ti 1.5 eV too high. So a change in the barrier for electrons between insulators was no better than predicting none.", "caveats": ["By our own rule, a cell is partly crystallised if its cations' strongest Bragg peak is over half a perfect crystal's. Glassy ones have 0.15 to 0.4 of it, and some lie between.", "The hybrid's gaps of these glasses can miss those of real films by about 2 eV either way. Silica's is 9.9 eV against a measured 8.9 (Afanas'ev and Stesmans, 2000), and MgO's barriers on GaN are 2.3 eV for holes and 0.1 for electrons, against a measured 1.2 and 2.8 (Supardan and colleagues, 2019)."], "quench_ps": 13.8, "partly_crystallised": false, "density_g_cm3": 8.677, "optical_permittivity_zz": 4.694, "gap_ev": {"r2scan": 3.267, "hse06": 4.125, "dielectric_dependent_pbe0": 4.581, "dielectric_dependent_pbe0_with_vibrations": 4.448}, "cations": {"Hf": {"anions_around": 6.333, "median_bond_angstrom": 2.132}, "Ta": {"anions_around": 5.571, "median_bond_angstrom": 1.995}}, "largest_force_left_ev_angstrom": 0.045, "structure_from_learned_potential": {"lattice_angstrom": [[11.354, 0.0, 0.0], [0.0, 11.354, 0.0], [0.0, 0.0, 11.354]], "sites_fractional": [["O", 0.5767, 0.3016, 0.199], ["Hf", 0.0085, 0.2861, 0.3903], ["Ta", 0.238, 0.6301, 0.2535], ["O", 0.5104, 0.9016, 0.1485], ["Hf", 0.4867, 0.2809, 0.6063], ["Hf", 0.4759, 0.7832, 0.2815], ["N", 0.9568, 0.1397, 0.0303], ["O", 0.3063, 0.4492, 0.8421], ["O", 0.0445, 0.3926, 0.7927], ["N", 0.49, 0.0893, 0.9002], ["O", 0.9194, 0.1431, 0.4172], ["O", 0.9231, 0.3291, 0.5664], ["O", 0.4695, 0.9441, 0.3811], ["Ta", 0.8002, 0.1025, 0.9579], ["O", 0.2992, 0.8068, 0.2196], ["Ta", 0.5844, 0.033, 0.462], ["Hf", 0.1198, 0.9719, 0.7029], ["Ta", 0.9713, 0.4962, 0.1598], ["Hf", 0.8672, 0.1689, 0.6212], ["Hf", 0.4447, 0.4433, 0.1675], ["O", 0.1769, 0.0363, 0.1216], ["O", 0.2284, 0.4818, 0.3153], ["O", 0.0342, 0.6465, 0.6051], ["N", 0.731, 0.0117, 0.8226], ["N", 0.5855, 0.3579, 0.7581], ["Hf", 0.3809, 0.5571, 0.7252], ["Ta", 0.3441, 0.822, 0.8073], ["O", 0.6878, 0.0061, 0.3268], ["O", 0.7955, 0.8241, 0.2838], ["Ta", 0.2278, 0.2077, 0.1436], ["N", 0.0167, 0.4075, 0.022], ["O", 0.1236, 0.3739, 0.4958], ["O", 0.3821, 0.1104, 0.1393], ["O", 0.5572, 0.5144, 0.0372], ["O", 0.4621, 0.4351, 0.3538], ["Ta", 0.8125, 0.8468, 0.8515], ["O", 0.2838, 0.5162, 0.0872], ["Hf", 0.3174, 0.1458, 0.8452], ["Ta", 0.6856, 0.4943, 0.6855], ["O", 0.0054, 0.08, 0.6255], ["O", 0.8786, 0.8519, 0.5208], ["O", 0.8765, 0.1968, 0.8127], ["N", 0.7351, 0.4997, 0.8806], ["Ta", 0.6117, 0.3815, 0.9168], ["Hf", 0.3006, 0.422, 0.4697], ["O", 0.8933, 0.6421, 0.4183], ["O", 0.6962, 0.2478, 0.9735], ["O", 0.5616, 0.1995, 0.438], ["O", 0.3728, 0.7285, 0.6371], ["Hf", 0.9213, 0.521, 0.8925], ["O", 0.1115, 0.2335, 0.2572], ["O", 0.6528, 0.3838, 0.5473], ["O", 0.1493, 0.8913, 0.5506], ["O", 0.0836, 0.8445, 0.0322], ["O", 0.544, 0.1138, 0.6416], ["Hf", 0.041, 0.4608, 0.6299], ["O", 0.7534, 0.0653, 0.5343], ["Hf", 0.701, 0.89, 0.1454], ["Ta", 0.0028, 0.9851, 0.0978], ["O", 0.9273, 0.3995, 0.2884], ["O", 0.5639, 0.7264, 0.423], ["O", 0.6815, 0.0662, 0.0876], ["Hf", 0.6915, 0.6259, 0.0224], ["O", 0.6863, 0.7959, 0.9741], ["N", 0.8464, 0.5705, 0.0878], ["N", 0.8506, 0.9371, 0.0238], ["O", 0.3037, 0.996, 0.7386], ["O", 0.2338, 0.6918, 0.4068], ["O", 0.3312, 0.3156, 0.202], ["O", 0.0828, 0.621, 0.1866], ["Hf", 0.5371, 0.1732, 0.0751], ["Ta", 0.063, 0.7559, 0.8929], ["Hf", 0.7249, 0.6604, 0.3543], ["O", 0.4677, 0.3195, 0.9991], ["O", 0.7517, 0.7797, 0.7098], ["N", 0.1747, 0.7958, 0.7638], ["O", 0.3178, 0.9009, 0.9513], ["O", 0.9715, 0.9017, 0.8035], ["N", 0.5625, 0.5985, 0.7268], ["N", 0.1056, 0.5956, 0.9093], ["O", 0.5142, 0.8525, 0.7812], ["O", 0.2221, 0.5343, 0.6201], ["O", 0.1339, 0.1156, 0.8247], ["Hf", 0.333, 0.9397, 0.1137], ["Hf", 0.5828, 0.7411, 0.6114], ["Hf", 0.1959, 0.7285, 0.5749], ["Ta", 0.8701, 0.6949, 0.5732], ["N", 0.8978, 0.7016, 0.8891], ["O", 0.6991, 0.5001, 0.3024], ["O", 0.3683, 0.6749, 0.868], ["O", 0.6302, 0.7146, 0.1885], ["N", 0.7137, 0.6253, 0.5471], ["O", 0.3598, 0.2512, 0.729], ["Hf", 0.6153, 0.3632, 0.3676], ["Hf", 0.0349, 0.2394, 0.9003], ["N", 0.2083, 0.2666, 0.9843], ["O", 0.8716, 0.5321, 0.6968], ["Hf", 0.8515, 0.9744, 0.3967], ["O", 0.5932, 0.9142, 0.5837], ["Ta", 0.1974, 0.4589, 0.961], ["Ta", 0.5682, 0.0129, 0.7737], ["O", 0.3468, 0.2643, 0.4953], ["O", 0.4297, 0.4565, 0.5875], ["O", 0.9647, 0.9803, 0.2524], ["O", 0.412, 0.6184, 0.2321]]}, "structure_after_r2scan": {"lattice_angstrom": [[11.331, 0.037, 0.117], [0.037, 11.582, -0.536], [0.117, -0.536, 10.779]], "sites_fractional": [["O", 0.5784, 0.2941, 0.2123], ["Hf", 0.9823, 0.289, 0.3905], ["Ta", 0.2499, 0.6514, 0.2448], ["O", 0.5027, 0.9105, 0.1537], ["Hf", 0.4502, 0.2646, 0.6152], ["Hf", 0.4623, 0.7971, 0.2964], ["N", 0.9536, 0.1458, 0.0445], ["O", 0.3141, 0.45, 0.8515], ["O", 0.049, 0.39, 0.8094], ["N", 0.4831, 0.0864, 0.897], ["O", 0.8932, 0.1492, 0.418], ["O", 0.9491, 0.3161, 0.5868], ["O", 0.4633, 0.9613, 0.3946], ["Ta", 0.8011, 0.1028, 0.966], ["O", 0.2899, 0.8017, 0.1786], ["Ta", 0.5868, 0.0437, 0.4712], ["Hf", 0.1111, 0.9468, 0.6828], ["Ta", 0.9528, 0.5192, 0.2001], ["Hf", 0.8753, 0.1632, 0.6218], ["Hf", 0.468, 0.4519, 0.1777], ["O", 0.1793, 0.0515, 0.122], ["O", 0.2296, 0.5693, 0.3887], ["O", 0.0402, 0.6267, 0.5652], ["N", 0.736, 0.0009, 0.824], ["N", 0.5788, 0.3618, 0.7485], ["Hf", 0.3931, 0.5528, 0.7353], ["Ta", 0.3426, 0.8173, 0.7947], ["O", 0.692, 0.0042, 0.3281], ["O", 0.798, 0.825, 0.2726], ["Ta", 0.2343, 0.2236, 0.1593], ["N", 0.0173, 0.424, 0.0504], ["O", 0.1149, 0.3911, 0.4683], ["O", 0.3816, 0.1263, 0.1541], ["O", 0.5568, 0.5223, 0.0223], ["O", 0.467, 0.4451, 0.3726], ["Ta", 0.8175, 0.8424, 0.8527], ["O", 0.2793, 0.5179, 0.1067], ["Hf", 0.3022, 0.1152, 0.8472], ["Ta", 0.6999, 0.4911, 0.6832], ["O", 0.9939, 0.0456, 0.5988], ["O", 0.877, 0.8273, 0.5061], ["O", 0.8807, 0.1911, 0.8186], ["N", 0.7488, 0.4823, 0.8744], ["Ta", 0.6154, 0.3777, 0.9141], ["Hf", 0.301, 0.4113, 0.451], ["O", 0.8915, 0.6196, 0.3685], ["O", 0.6911, 0.2406, 0.9677], ["O", 0.5616, 0.2077, 0.4498], ["O", 0.3859, 0.7118, 0.6306], ["Hf", 0.9294, 0.5209, 0.9191], ["O", 0.1019, 0.2335, 0.2629], ["O", 0.7086, 0.378, 0.541], ["O", 0.1302, 0.848, 0.5279], ["O", 0.0883, 0.8548, 0.0266], ["O", 0.5364, 0.1137, 0.6482], ["Hf", 0.0542, 0.4632, 0.6347], ["O", 0.7515, 0.0546, 0.5518], ["Hf", 0.6957, 0.8984, 0.1469], ["Ta", 0.0076, 0.9956, 0.1028], ["O", 0.8945, 0.3932, 0.2925], ["O", 0.5745, 0.7396, 0.4156], ["O", 0.6785, 0.0715, 0.0947], ["Hf", 0.6889, 0.6336, 0.0083], ["O", 0.6838, 0.7995, 0.9654], ["N", 0.8348, 0.5843, 0.1071], ["N", 0.8539, 0.9422, 0.028], ["O", 0.2934, 0.9758, 0.7134], ["O", 0.3093, 0.7602, 0.3921], ["O", 0.313, 0.3513, 0.2432], ["O", 0.086, 0.6265, 0.2086], ["Hf", 0.536, 0.1725, 0.071], ["Ta", 0.0652, 0.7488, 0.8868], ["Hf", 0.7189, 0.6593, 0.3199], ["O", 0.474, 0.3269, 0.015], ["O", 0.7604, 0.7685, 0.6984], ["N", 0.1762, 0.7797, 0.7487], ["O", 0.3148, 0.9288, 0.9383], ["O", 0.9741, 0.8851, 0.7943], ["N", 0.5746, 0.6001, 0.7273], ["N", 0.11, 0.5951, 0.915], ["O", 0.5156, 0.8497, 0.784], ["O", 0.2289, 0.5303, 0.6322], ["O", 0.1194, 0.1004, 0.8261], ["Hf", 0.3319, 0.9502, 0.1149], ["Hf", 0.592, 0.737, 0.6092], ["Hf", 0.2131, 0.7012, 0.5438], ["Ta", 0.8739, 0.6752, 0.5495], ["N", 0.8977, 0.6985, 0.8958], ["O", 0.6479, 0.5054, 0.2642], ["O", 0.3628, 0.688, 0.8772], ["O", 0.6235, 0.7257, 0.1737], ["N", 0.7159, 0.6124, 0.5209], ["O", 0.3307, 0.2292, 0.7395], ["Hf", 0.6223, 0.3724, 0.3778], ["Hf", 0.0344, 0.2387, 0.912], ["N", 0.2089, 0.2699, 0.9949], ["O", 0.879, 0.5384, 0.6801], ["Hf", 0.8561, 0.9626, 0.4032], ["O", 0.5898, 0.9134, 0.5879], ["Ta", 0.1933, 0.4588, 0.9689], ["Ta", 0.5762, 0.0027, 0.7662], ["O", 0.3234, 0.2533, 0.4877], ["O", 0.4266, 0.434, 0.59], ["O", 0.9798, 0.9794, 0.2658], ["O", 0.4228, 0.622, 0.2311]]}, "run_times": ["r²SCAN and HSE06 on the channel's crystal in our DFT code (8 atoms): 8 s on 16 vCPUs (Intel Xeon).", "melt, quench and vibrations of the glass with PET-MAD, 6 runs (105 atoms): 823 to 2,530 s each on 4 vCPUs (AMD EPYC, Intel Xeon).", "r²SCAN relaxation of the glass in our DFT code, 6 runs (105 atoms): 211 to 1,931 s each on 16 vCPUs (AMD EPYC, Intel Xeon).", "levels of the glass in our DFT code, once with HSE06 and twice with dielectric-dependent PBE0, 6 runs (105 atoms): 334 to 1,585 s each on 16 vCPUs (AMD EPYC, Intel Xeon).", "melt and quench of the insulator on the channel with PET-MAD, 10 runs (275 atoms): 634 to 3,030 s each on 16 vCPUs (AMD EPYC, Intel Xeon).", "r²SCAN relaxation of the stack in our DFT code, 10 runs (371 atoms): 247 to 901 s each on 16 vCPUs (AMD EPYC, Intel Xeon)."]}